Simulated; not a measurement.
{"formula": "Pt3Bi4", "space_group": "C2/m", "property": "optical response and colour of a metal", "method": {"name": "r²SCAN+rVV10", "program": "dft", "known_error": "In our tests on 21 metals, its reflectance near 633 nm missed the measured one by 4 percentage points in the median, but by 19 to 28 in copper, TiN and AuAl₂, and in an earlier test by 38 in VN."}, "notes": ["The spectrum is that of independent particles, without local fields or spin–orbit coupling. The free electrons' damping isn't calculated, but taken as 0.1 eV. The transitions between bands are smeared by 0.1 eV, and their lifetimes, which would smooth peaks and dips, are left out.", "A reflectance is a flat surface's at normal incidence, and the colour is that of its mirror reflection in daylight. They and ε are means over polarisations. The film is free-standing and has that mean ε, and the sunlight is AM1.5G. The sphere is far smaller than the wavelength, and a value for a range is a mean over photon energy.", "The lowest plasmon is taken as the first energy at which ε₁ rises through zero with an ε₂ under 2, or under 5 if that zero is sharp. The strongest peak of energy loss can lie far higher. Over 8 eV ε₁ often grazes zero, so the plasmon can be many eV wide, and another zero could have counted. Its energy hasn't been tested against measurement."], "values": {"unscreened_plasma_energy_of_free_electrons_eV": 5.05, "least_unscreened_plasma_energy_over_polarisations_eV": 3.99, "polarisation_of_plasmon_and_onset": "in the direction in which the crystal conducts best", "lowest_plasmon_eV": 14.54, "interband_onset_eV": null, "reflectance_percent": {"450 nm": 58, "550 nm": 65, "633 nm": 68, "650 nm": 69}, "permittivity_at_633_nm": {"ε1": -13, "ε2": 22}, "interband_ε2": {"0.5 eV": 76, "0.75 eV": 71, "1 eV": 61, "1.25 eV": 43, "1.5 eV": 31, "2 eV": 21, "3 eV": 12, "5 eV": 6.8}, "plasmonic_quality_−ε1/ε2_at_633_nm": 0.58, "colour_CIELAB": {"L*": 85, "a*": 0, "b*": 6, "C*": 6}, "sunlight_absorbed_by_an_opaque_piece_percent": 31, "daylight_through_a_10_nm_film_percent": 22, "width_of_hyperbolic_range_eV": 0.0, "absorption_of_a_small_sphere_in_water_um2_per_um3": {"400 to 700 nm": 16, "700 to 1350 nm": 3.4}, "mean_interband_ε2_from_800_to_2500_nm": 55}, "structure": {"cell": {"a": 13.201, "b": 4.23, "c": 7.193, "beta": 121.24}, "sites": [["Pt", "2a", 0, 0, 0], ["Pt", "4i", 0.2551, 0, 0.2711], ["Bi", "4i", 0.1188, 0, 0.4652], ["Bi", "4i", 0.3696, 0, 0.0344]], "relaxed_in": "r²SCAN+rVV10", "starting_structure": "a calculated one from the Alexandria database"}, "ground_state": {"method": "r²SCAN+rVV10", "program": "dft", "energy_above_hull_meV_per_atom": 25, "magnetic_order": "none"}, "notes_on_the_results": {"notes": ["The free electrons' plasma energy is 5.05 eV (5.7 along b, 5.3 at 6° from c and 4.0 nearly perpendicular to the bc plane). The plasmon is given for light polarised in the direction in which the crystal conducts best. With the transitions between bands, the lowest plasmon lies at 14.54 eV, where that polarisation's ε₁ rises through zero and ε₂, with the free electrons' part, is 1.3.", "For light polarised in the direction in which the crystal conducts best, the ε₂ of the transitions between bands is already over 1 at 0.3 eV, the lowest energy that is looked at, so no onset is given. A clear window, in which it stays under 1 just above the plasmon, is looked for only where the plasmon lies under 5 eV.", "At 633 nm, by axis, ε is −18 + 22i at 26° from a, −15 + 21i along b and −6.2 + 24i at 57° from c. Depending on the polarisation, the reflectance runs from 62 to 73%, a contrast of 11 points.", "The absorption of a small sphere of it in water has no strong, clear peak between 0.5 and 5 eV, but rises to 78 μm² per μm³ by 5 eV. The sphere's plasmon needs ε₁ near −3.5 and a small ε₂.", "From 0.60 eV to 1.00 eV, ε₁ is negative for one polarisation and positive for another. But to count as hyperbolic it has to be larger in size than ε₂ in both, and no such range is 0.05 eV wide. Within that stretch it comes nearest at 0.68 eV, where ε is −35 + 79i at 16° from c and 8.2 + 74i at 16° from a."]}, "run_times": {"this_property": ["r²SCAN+rVV10 single point with independent-particle optics (7 atoms, 360 k-points, 123 bands, k·p interpolation between the k-points): 50 s on 16 vCPUs (AMD EPYC)."]}}